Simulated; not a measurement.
{"formula": "MoPt5", "space_group": "Cmmm", "property": "plasma frequency and Fermi velocity", "method": {"name": "r²SCAN", "program": "The DFT code and BoltzTraP2 26.3.1", "known_error": "In our tests on 28 metals, its plasma frequencies missed the measured ones by 13% in the median and were mostly too high, most of all in the magnets Fe and FeSn, at 1.7 and 2.6 times the measured."}, "notes": ["BoltzTraP2 interpolated the bands from 961 irreducible k-points. The sums over the Fermi surface are at 300 K, without spin–orbit coupling. The plasma frequency is Drude's, unscreened. All electrons are taken to have one mean free path λ, which isn't calculated. Correlations that make electrons heavier are left out.", "These are the figures of the magnetic order that is given, and can change much with that order.", "The remaining notes are on the crystal's structure and ground state.", "r²SCAN can give a metal moments that are too large, or that the real one lacks, and can choose the wrong order."], "caution": "The crystal's structure or ground state is in some doubt; see the notes after the results.", "values": {"plasma_frequency_eV": 4.62, "rms_fermi_velocity_1e5_m_per_s": 3.62, "resistivity_times_mean_free_path_1e-16_ohm_m2": 9.2, "lowest_plasma_frequency_eV": 3.54, "highest_plasma_frequency_eV": 5.13, "resistivity_times_mean_free_path_along_best_axis_1e-16_ohm_m2": 7.46, "resistivity_times_mean_free_path_along_worst_axis_1e-16_ohm_m2": 14.7, "spin_polarisation_of_current_percent": 15}, "structure": {"cell": {"a": 3.907, "b": 11.852, "c": 3.958}, "sites": [["Mo", "2a", 0, 0, 0], ["Pt", "2c", 0.5, 0, 0.5], ["Pt", "4i", 0, 0.3409, 0], ["Pt", "4j", 0, 0.164, 0.5]], "relaxed_in": "r²SCAN", "starting_structure": "a calculated one from the Alexandria database"}, "ground_state": {"method": "r²SCAN", "program": "dft", "energy_above_hull_meV_per_atom": 40, "magnetic_order": "ferromagnetic", "kind_of_order_is_decided_in_this_method": false}, "notes_on_the_results": {"notes": ["The plasma frequency is 5.13 eV along c, 5.02 along a and 3.54 along b, with a root mean square of 4.62.", "The resistivity times λ is 7.46 × 10⁻¹⁶ Ω m² along c, 8.08 along a and 14.7 along b, with a harmonic mean of 9.20.", "The mean plasma frequency is 3.50 eV for the majority spin and 3.02 eV for the minority spin, which add in squares. In these sums the two spins have 0.49 and 0.47 states per eV and atom, with root-mean-square velocities of 3.83 and 3.38 × 10⁵ m/s. With one relaxation time, the current's spin polarisation is 15%, in favour of the majority spin.", "The remaining notes are on the crystal's structure and ground state.", "The magnetic order is undecided, since the lowest states are too close to rank with confidence.", "The moments vanish in a run with spin–orbit coupling, so the magnetic order that is given may exist only without it."]}, "run_times": {"this_property": ["r²SCAN single point with band energies, 6 runs (6 atoms, 972 k-points, spin-polarised): from 13 s (bands at 149 k-points) to 23 s (bands at 320 k-points) on 16 vCPUs (AMD EPYC), summing to 1.8 min.", "BoltzTraP2, band interpolation and Boltzmann transport, 3 runs (6 atoms, 14 bands): from 9 s (149 irreducible k-points) to 12 s (961 irreducible k-points) on 4 vCPUs (Intel Xeon), summing to 33 s.", "Together these used 32 vCPU-minutes."]}}